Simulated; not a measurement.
{"material": "amorphous Co₇₁B₁₆Nb₁₃", "nominal_atomic_percent": {"B": 16.0, "Co": 71.0, "Nb": 13.0}, "how_its_cells_were_made": "The learned potential PET-OMat-S 1.0 cooled 4 melts of about 100 atoms (starting temperature 3100 to 3700 K) at 85 to 100 K/ps, with its pressure corrected to DFT's, to 45% of their starting temperature, and then to 300 K in a few ps. VASP, in r²SCAN at one k-point, with collinear spin from a ferromagnetic start, then relaxed each glass's atoms and volume at 0 K. So fast a quench leaves more disorder than a real glass has, and the composition may really crystallise or unmix.", "cell": "Number 1 of 4. One cell's values scatter about the glass's.", "atoms_in_the_cell": {"B": 16, "Co": 71, "Nb": 13}, "structure": {"method": "A learned potential's quench, relaxed in r²SCAN by VASP.", "cubic_cell_side_angstrom": 10.268, "positions_angstrom": {"B": [[5.31, 7.01, 9.55], [8.3, 8.84, 5.03], [7.33, 5.83, 4.74], [5.01, 8.66, 4.76], [3.92, 9.3, 1.06], [0.04, 0.33, 7.16], [5.75, 2.82, 9.43], [8.29, 3.79, 2.29], [0.41, 5.92, 4.62], [0.99, 4.71, 8.32], [1.62, 7.66, 9.86], [9.1, 7.07, 9.06], [4.9, 8.29, 6.51], [2.21, 7.62, 3.91], [5.36, 2.59, 3.6], [6.54, 10.04, 8.49]], "Co": [[2.49, 5.2, 4.62], [0.47, 5.12, 6.43], [0.08, 7.75, 3.66], [1.47, 7.23, 5.91], [1.24, 9.07, 7.8], [5.63, 6.46, 3.62], [7.9, 2.31, 6.64], [8.56, 0.69, 8.41], [0.71, 3.77, 4.42], [3.86, 7.06, 5.24], [0.5, 0.92, 9.33], [10.17, 8.77, 9.74], [7.74, 10.03, 1.71], [0.02, 3.84, 1.88], [0.69, 6.74, 8.32], [0.4, 10.15, 1.38], [0.85, 1.72, 2.91], [7.99, 7.46, 3.48], [6.21, 8.14, 8.03], [4.42, 3.51, 7.9], [6.64, 7.56, 5.62], [2.75, 5.4, 7.17], [6.03, 1.64, 7.88], [5.4, 0.22, 1.8], [2.34, 3.89, 2.32], [8.41, 4.47, 0.39], [4.02, 3.63, 0.3], [9.06, 5.29, 3.54], [7.41, 6.71, 9.95], [5.94, 2.41, 5.48], [3.58, 7.43, 0.46], [6.73, 1.0, 10.13], [4.02, 5.49, 9.16], [5.1, 5.66, 1.08], [7.79, 9.07, 9.88], [4.03, 1.63, 6.46], [2.75, 0.28, 2.0], [7.85, 2.92, 9.03], [3.36, 6.37, 2.64], [9.25, 10.05, 3.49], [1.43, 9.71, 3.61], [2.17, 1.01, 7.68], [4.7, 0.52, 4.07], [6.89, 4.04, 3.81], [6.25, 4.79, 9.44], [7.64, 6.22, 7.34], [6.97, 1.26, 3.53], [1.57, 8.02, 1.67], [7.31, 5.7, 2.0], [5.28, 6.09, 7.31], [8.52, 4.46, 5.81], [2.28, 3.18, 8.85], [9.12, 8.12, 1.53], [1.04, 5.84, 2.69], [1.77, 2.16, 0.75], [2.27, 3.3, 6.39], [5.22, 9.19, 9.86], [6.66, 4.06, 7.25], [0.88, 1.19, 5.27], [4.51, 4.36, 2.92], [9.94, 6.23, 0.41], [8.82, 0.49, 5.77], [9.1, 6.88, 5.53], [2.42, 9.56, 9.9], [9.14, 5.03, 8.46], [0.2, 9.11, 5.6], [3.89, 8.63, 3.05], [6.55, 9.21, 3.63], [0.1, 3.44, 9.76], [4.01, 2.15, 2.09], [4.34, 9.96, 7.78]], "Nb": [[4.81, 4.6, 5.4], [9.02, 1.79, 0.97], [6.33, 10.17, 6.08], [2.97, 2.32, 4.27], [8.97, 2.49, 4.1], [3.0, 9.56, 5.65], [8.67, 8.62, 7.41], [3.33, 7.67, 8.13], [10.26, 2.69, 7.24], [4.08, 1.24, 9.81], [6.06, 7.93, 1.49], [1.98, 5.35, 0.22], [6.29, 3.0, 1.41]]}}, "density": {"method": "The volume that VASP's r²SCAN gave after the learned potential's quench.", "known_error": "Against 31 measured amorphous metals it was 3% high on average, and its root-mean-square error in a change was 9%.", "g_per_cm3": 8.54}}